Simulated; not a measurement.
{"fragment": "HCHO", "formula": "CH2O", "face": "tetragonal MoSi₂(112)", "about": "Part of a network of reactions for the thermal atomic layer deposition of MoSi2 on itself. The slab was cut from the crystal at rev-vdW-DF2's lattice (a = 3.215, c = 7.867 Å), and is 8.3 Å thick, with its lowest 57% of atoms held and Si outermost. In rev-vdW-DF2 it had the lowest surface energy of 19 endings of 9 low-index faces that aren't polar, each in its smallest cell, at chemical potentials midway between those of the film's equilibria with its two neighbouring solids. In rev-vdW-DF2's tests of this slab with Cl, CO and an adatom, a finer k-mesh than the energies' moved an energy of adsorption by up to 0.02 eV (1.8%), a wider cell (where the site was the same) by 0.03 eV (2.3%), and more held layers by 0.09 eV (7.4%), where the percentages are of those energies' mean size. Its outer atoms shift off their symmetric places, in patterns that lie within 0.02 eV a cell of one another. The film is taken to be this form of the crystal, though it may grow in another, or be amorphous.", "method": "Plane-wave PAW DFT. rev-vdW-DF2 made the structures and vibrations, from starts that learned potentials proposed, and r²SCAN+rVV10, optB88-vdW and RPBE are single points on those structures. optB88-vdW is close kin to rev-vdW-DF2, so their agreement shows little, and RPBE has no dispersion, so it binds large fragments too weakly. A star marks what is adsorbed. Each fragment is alone in its cell on a clean face, where a film that grows is crowded and rough. Energies are electronic, with no zero-point energy unless they say so. The slab is Mo24Si60, with its lowest 48 atoms held, in a cell of 1.24 nm² by 25 Å, with a dipole correction. Its k-mesh is 2×2 shifted for structures and 3×3 for energies, which are extrapolated from a Gaussian smearing of 0.2 eV. Each energy had a search for lower electronic states. rev-vdW-DF2's also tested for a magnet, and the other methods have spin only where it found one. Free molecules and solids were relaxed in rev-vdW-DF2 too, in cells and meshes of their own, and each method has one cutoff for them and the slab. Atoms count as bonded within 1.22 times the sum of their covalent radii plus 0.1 Å, and hollows of different stacking aren't told apart. Wavenumbers are with the slab held still, so by the reduced mass the stretch of a bond to one of its atoms is too low, by up to about half where that atom is much the lighter.", "search": "The learned potential PET-MAD relaxed 40 starts, which were made by docking it at random sites. It then tried 16 changes to the lowest. Another learned potential relaxed 96 more starts. DFT relaxed 5 of the proposed structures.", "known_errors": ["Against 9 binding energies of H, O and small molecules on Ru, Rh and Ir, derived from measurements, the mean absolute error was 0.33 eV (29% of the mean size) in rev-vdW-DF2, 0.49 (43%) in r²SCAN+rVV10, 0.33 (29%) in optB88-vdW and 0.29 (25%) in RPBE. In rev-vdW-DF2, all of them were too strong. RPBE's error is mostly that of NH₃ and two alkanes, which it binds too weakly or not at all. In rev-vdW-DF2, 7 differences between them of over 0.2 eV (0.61 on average) were 25% off, and 100% had the right sign. So rev-vdW-DF2 missed our pass mark (0.2 eV and 25%, with differences under 50% off and 85% right in sign). Trends between faces are barely tested. No measured case had a halogen, a precursor or a large ligand, or was on Mo or a compound.", "A random 75 early fragments were searched again, about three times as hard and from another seed. In rev-vdW-DF2 that found a state over 0.1 eV lower (3% of a mean formation energy) in 6 of them, by at most 0.8 eV. The larger ones among them had had about 50 to 65 starts on PET-MAD, where later ones have 112."], "adsorption_energy_eV": {"reaction": "HCHO(g) → HCHO*", "rev-vdW-DF2": -1.79, "r²SCAN+rVV10": -2.01, "optB88-vdW": -1.82, "RPBE": -1.19, "range": "0.82 eV, 48% of their mean size (0.22 eV without RPBE)", "signs": "agree"}, "formation_energy_eV": {"reaction": "CH4(g) + H2O(g) → HCHO* + 2 H2(g)", "rev-vdW-DF2": 0.54, "r²SCAN+rVV10": 0.6, "optB88-vdW": 0.44, "RPBE": 1.18, "range": "0.74 eV, 107% of their mean size (0.16 eV without RPBE)", "signs": "agree"}, "desorption": {"about": "Whole, by detailed balance with an ideal gas, assuming that every collision sticks with no barrier, on 15 sites a nm². It may react sooner. The adsorbate's atoms vibrate harmonically on a rigid slab, with imaginary modes and those under 50 cm⁻¹ raised to that, which understates the entropy of what is loosely bound.", "°C": [200, 300, 400], "rev-vdW-DF2_zero_point_change_on_adsorbing_eV": 0.11, "free_energy_of_adsorption_at_10_Pa_eV": {"rev-vdW-DF2": [-0.46, -0.2, 0.06], "r²SCAN+rVV10": [-0.68, -0.42, -0.16], "optB88-vdW": [-0.49, -0.23, 0.03], "RPBE": [0.15, 0.41, 0.67]}, "log10_rate_constant_per_s": {"rev-vdW-DF2": [-0.7, 2.4, 4.6], "r²SCAN+rVV10": [-3.1, 0.5, 2.9], "optB88-vdW": [-1.1, 2.1, 4.3], "RPBE": [5.7, 7.7, 9.1], "range": [8.8, 7.2, 6.2], "range_without_RPBE": [2.4, 1.9, 1.7]}}, "in_rev-vdW-DF2": {"bonded": "C to 1 Si; O to 1 Si", "bonds_to_the_slab_Å": {"C1–Si(s)": [1.94], "O4–Si(s)": [1.7]}, "own_bonds_Å": {"C1–H2": 1.1, "C1–H3": 1.1, "C1–O4": 1.45}, "bader_charge_e": -1.39, "bader_charges_e": {"C1": -0.16, "H2": 0.03, "H3": 0.03, "O4": -1.29}, "work_function_eV": {"clean": 4.58, "with_it": 4.45}, "largest_move_of_a_slab_atom_Å": 0.5, "wavenumbers_cm-1": "118 176 283 502 561 724 905 1154 1192 1399 2927 2995", "poses_and_their_eV_above_it_on_the_structures_mesh": [["C to 1 Si; O to 1 Si", 0.0], ["C to 1 Si; O to 1 Si", 0.03], ["C to 1 Si; O to 1 Si", 0.27], ["C to 1 Mo and 1 Si; O to 1 Si", 0.38], ["C to 1 Si; O to 1 Mo and 1 Si", 0.4]], "structure_Å": "C1 0.00 0.00 1.67; H2 -0.28 -0.81 2.36; H3 0.57 0.77 2.22; O4 -1.19 0.63 1.16; Si(s) 0.95 -0.62 0.10; Si(s) -1.85 0.12 -0.33"}, "run_times": ["a search for a fragment's poses with the learned potential PET-MAD (88 atoms): 297 s on 16 vCPUs (AMD EPYC).", "relaxations with a learned potential, and not DFT (88 atoms): 23 s on one shared H100.", "rev-vdW-DF2 relaxation of a slab, 6 runs (84 to 88 atoms): 23 to 134 s each on 16 vCPUs (AMD EPYC).", "rev-vdW-DF2 single point on a slab, with a search for lower electronic states, 3 runs (84 to 88 atoms): 16 to 258 s each on 16 vCPUs (AMD EPYC).", "r²SCAN+rVV10 single point on a slab, with a search for lower electronic states, 2 runs (84 to 88 atoms): 92 to 182 s each on 16 vCPUs (AMD EPYC).", "optB88-vdW single point on a slab, with a search for lower electronic states, 2 runs (84 to 88 atoms): 29 to 55 s each on 16 vCPUs (AMD EPYC).", "RPBE single point on a slab, with a search for lower electronic states, 2 runs (84 to 88 atoms): 41 to 48 s each on 16 vCPUs (AMD EPYC).", "rev-vdW-DF2 force constants of an adsorbate by finite differences in the DFT code (88 atoms): 384 s on 16 vCPUs (AMD EPYC)."]}